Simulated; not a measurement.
{"formula": "LaAg", "space_group": "Pm-3m", "property": "the elastic constants, and the bulk, shear and Young's moduli", "method": {"name": "small strains, starting from the crystal as relaxed in PBE+D3", "program": "our DFT code", "run_in": "PBE+D3", "as_run": ["Our DFT code strained the relaxed crystal, in PBE+D3."], "in_general": "The cell is strained slightly along each independent direction, its atoms are relaxed, and the elastic constants are read from the stresses, in the ground state's own method and magnetic order. The moduli are Hill's means for a dense polycrystal at 0 K. They say how a perfect crystal gives at first, and nothing of when it yields or breaks. Our DFT code, VASP or ABINIT gives the forces and stresses, and our own scripts fit the constants to them. Outside our DFT code they also relax the atoms, and they correct VASP's stress for its cutoff."}, "notes": ["Our DFT code strained the relaxed crystal, in PBE+D3."], "caution": "Some of these results are doubtful; see the notes after them.", "structure": {"cell": {"a": 3.767}, "sites": [["La", "1a", 0, 0, 0], ["Ag", "1b", 0.5, 0.5, 0.5]], "relaxed_in": "PBE+D3", "starting_structure": "a calculated one from the Materials Project"}, "values": {"bulk_modulus_in_GPa": 56, "shear_modulus_in_GPa": 15, "Young's_modulus_in_GPa": 42}, "notes_on_the_results": {"notes": ["Elastic constants in GPa (atoms relaxed under strains of about 2%): C₁₁ = 65.5, C₁₂ = 51.6, C₄₄ = 25.3.", "A polycrystal, by Hill's mean: bulk modulus 56.3 GPa, shear modulus 15.1 GPa, Young's modulus 41.7 GPa, Poisson's ratio 0.38. The crystal is so anisotropic that the mean is only a rough guide, since Reuss's and Voigt's bounds put the shear modulus between 12.3 and 18.0 GPa."]}, "run_times": {"this_calculation": ["Our DFT code, PBE+D3 relaxation in a fixed cell for the elastic constants, 2 runs (2 atoms, 22×22×22 k-mesh, 1 step): 5 s each on 16 vCPUs (AMD EPYC)."]}}